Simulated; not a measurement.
{"formula": "Ba4B2ON4", "space_group": "Cmce", "property": "point defect", "of": {"defect": "F on O's site"}, "method": {"name": "r²SCAN supercell at one k-point, searched from several starting structures in PBEsol, relaxed in VASP, given its energies by single points in our DFT code, corrected for its size, and set against HSE06's band edges", "program": "VASP 6.6.1 for the supercells' structures, with our DFT code for their energies, our DFT code for the band edges and the permittivity, and pydefect 0.10.1 for the correction", "known_error": "Twenty donors' levels were 0.15 eV from measured ones on average, but the seven deeper than 0.1 eV were 0.4 off and the worst 1.4; formation energies were 0.5 eV off for Schottky and Frenkel pairs, nearly all in halides, and a like calculation of neutral oxygen vacancies was 0.8 eV off. All those tests but the oxygen vacancies' had VASP's energies for the supercells, and not our DFT code's. The cells weren't relaxed again in our DFT code, which would usually change the energies only slightly."}, "notes": ["Charges from +1 to −1 were calculated, in a supercell of 66 atoms whose images lie 10.3 Å apart. There, at one mean-value k-point, away from Γ, VASP relaxed ten defect structures with PBEsol, and then, with r²SCAN, the best at each charge that the defect held. A relaxation stops, often at its first step in the second functional, once it is predicted to gain under 4 meV more in the first or 8 meV in the second, and that gain is counted. One that runs out of steps may have up to 50 meV left. The size correction (after Kumagai and Oba) uses a static permittivity of 16.3 to 18.0 by axis.", "The remaining notes are on the crystal's structure and ground state.", "The gap in r²SCAN is typically 20 to 30% too narrow, by our tests."], "caution": "Some of these results are doubtful; see the notes after them.", "values": {"host_band_gap_eV": 4.0, "stable_charges": [1, 0], "further_charges_may_be_stable": true, "transition_levels": [{"charges": "+1/0", "above_valence_band_eV": null, "below_conduction_band_eV": null}], "formation_energy_with_fermi_level_at_valence_band_top_eV": {"+1": -2.47, "0": null}, "formation_energy_with_fermi_level_in_mid_gap_eV": -0.47, "growth_for_these_energies": {"favours_the_defect": "most", "chemical_potentials_from_elements_at_0_K_eV": {"F": -6.37, "O": -5.46}, "in_equilibrium_with": ["solid BaO from the Materials Project", "solid Ba₂O from our own calculations", "solid Ba₈B₅N₁₀F from the Materials Project"]}, "unpaired_electrons": {"+1": 0, "0": 1}}, "structure": {"cell": {"a": 15.813, "b": 7.295, "c": 7.323}, "sites": [["Ba", "8d", 0.1741, 0, 0], ["Ba", "8f", 0, 0.1936, 0.3065], ["B", "8d", 0.3623, 0, 0], ["O", "4a", 0, 0, 0], ["N", "16g", 0.1342, 0.13, 0.6289]], "relaxed_in": "r²SCAN", "starting_structure": "a measured one from the Crystallography Open Database"}, "ground_state": {"method": "r²SCAN", "program": "our DFT code", "energy_above_hull_meV_per_atom": 0, "magnetic_order": "none"}, "notes_on_the_results": {"notes": ["Aligned by the mean electrostatic potential, HSE06's valence-band top lies 0.53 eV below r²SCAN's, and its conduction-band bottom 0.27 eV above r²SCAN's, whose gap is 3.20 eV with the supercell's settings. Unless it is said below, a deep level stays put while those edges move, so its depth changes by that edge's shift.", "The formation energies and levels are from single points in our DFT code with r²SCAN, at the same k-point, on the structures that VASP relaxed: the perfect cell's and the defect's at a charge of +1, and also as the trapped electron distorts it. The elements' energies are our DFT code's too, as the chemical potentials are. The structures, the spins, the orbitals that decide which states count and the relaxation that follows a capture are VASP's. So are r²SCAN's own gap and band edges above.", "It isn't known whether the defect can turn negative.", "At a charge of +1, it has 6 Ba at 2.71 to 2.89 Å, where O had 6 Ba at 2.65 to 2.75 Å. At a charge of 0 the defect has the localised electron. 31% of its orbital is on one Ba, with 42% in all on four more Ba nearby. The first Ba's bond to O, of 2.57 Å, hardly changes, its bond to F, of 2.71 Å, shortens by 0.03 Å, and its 6 bonds to N, of 2.78 to 3.20 Å, lengthen by between 0.08 and 0.13 Å.", "The following capture's numbers are only for information, and aren't settled, since the energy of one of its two charges isn't. At a charge of 0 the defect can capture a hole from the valence-band top, which frees 3.68 eV. The atoms then move, by 2.9 amu^½ Å in mass-weighted distance, and give 0.57 eV to phonons, so the emission peaks at 3.11 eV. Of that relaxation, 0.28 eV is the correction for the cell's size, mostly for the ions' polarisation beyond it. The motion and its forces are only those within the cell. By the forces that set off that motion, the phonons' mean energy is 37 meV, and so the Huang–Rhys factor is 15. That makes the band 0.35 eV wide at half its height in the cold, and 0.44 eV at 300 K. The two states' parabolas cross 4.2 eV up, which is the classical barrier to capture without light. Any error in HSE06's gap passes into these energies.", "Not every starting structure settled in the search for a distortion that traps an electron at a charge of +1, so a lower state at a charge of 0 may have been missed. At a charge of −1 the extra electrons spread widely from each of the search's usual starting structures that settled in PBEsol, whose conduction band lies too low. So four distorted starting structures were relaxed again at a k-point where that band lies 0.19 eV higher. None gave a settled structure with those electrons localised in the gap. A DX centre isn't ruled out.", "At a charge of 0 the electron is loosely trapped. In our tests such ones came out up to 1.1 eV deeper than in HSE06, so that charge's energy and levels aren't settled.", "These numbers aren't settled, and are only for information. With the Fermi level at the valence-band top, the formation energy came out at 1.21 eV at a charge of 0. A localised carrier's energy is from an orbital of the distorted cell without it, and moves with its band edge from r²SCAN to HSE06. Counted from the valence-band top, the runs put the level (+1/0) at 3.68 eV.", "F₂, N₂ and O₂ are taken as no richer than at 1000 K and 1 bar, and all else is at 0 K. With the Fermi level less than 2.47 eV above the valence-band top its energy is below zero, so it would form until it had pushed the Fermi level back.", "Only the nearest neighbours are listed, so longer bonds may be left out. HSE06 often makes so wide a gap too narrow, by a few tenths of an eV or, in the widest, by over 2 eV, so levels may lie further from one edge or both than is given, and one just inside the true gap may be missed. The edges' error also passes into the formation energies of charged states, and of those with a shallow or localised carrier."]}, "run_times": {"this_property": ["Our DFT code, r²SCAN single point (22 atoms, 36 k-points): 8 s on 4 vCPUs (AMD EPYC).", "Our DFT code, HSE06 single point with band energies, 2 runs (22 atoms, 3×3×3 k-mesh): 55 s (bands at 1 k-point) and 2.9 min (bands at 2 k-points) on 16 vCPUs.", "Our DFT code, r²SCAN single point with band energies (22 atoms, 48 k-points, bands at 4 k-points): 15 s on 4 vCPUs (AMD EPYC).", "Our DFT code, r²SCAN DFPT Γ-point phonons, permittivity and Born charges with their ground state (22 atoms, 36 k-points, further k-points of its own for the field's response): 55 s on 16 vCPUs (AMD EPYC).", "pydefect, finite-size charge corrections, 17 runs: 2 to 5 s each on 4 vCPUs, summing to 43 s.", "Our DFT code, r²SCAN single point, 3 runs (66 atoms, 1 k-point): from 30 s to 35 s (charged cell) on 4 vCPUs (Intel Xeon), summing to 99 s.", "Our DFT code, r²SCAN single point with band energies (22 atoms, 48 k-points, bands at 13 k-points): 36 s on 4 vCPUs (Intel Xeon).", "Its runs, timed or not, include those on the perfect crystal, and any on an element, but not those behind its hull of competing phases."]}}